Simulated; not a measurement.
{"formula": "K2Li2ThTe4", "space_group": "C2/m", "property": "band gap", "method": {"name": "HSE06, without phonons or spin–orbit coupling, but for the values that name the coupling", "program": "our DFT code", "known_error": "In our tests on 150 semiconductors to which it gave 1 to 4 eV, HSE06 missed the measured gap by 0.3 eV on average, and was up to about 1 eV too narrow in ionic ones."}, "notes": ["The change that spin–orbit coupling makes to the gap is from HSE06 made self-consistent with it.", "In our tests on 16 gaps under 4 eV, HSE06 with the coupling was 0.2 eV narrower than measured on average, and it can be 1 eV narrower in an ionic crystal.", "Coordinates of k are in the reciprocal axes of the conventional cell."], "structure": {"cell": {"a": 16.547, "b": 4.558, "c": 8.337, "beta": 110.82}, "sites": [["K", "4i", 0.1375, 0, 0.563], ["Li", "4i", 0.3164, 0, 0.009], ["Th", "2a", 0, 0, 0], ["Te", "4i", 0.2008, 0, 0.1885], ["Te", "4i", 0.484, 0, 0.2471]], "relaxed_in": "r²SCAN+rVV10", "starting_structure": "a calculated one from the Alexandria database"}, "values": {"band_gap_eV": 2.0, "gap_type": "direct", "valence_top_at": "Γ", "conduction_bottom_at": "Γ", "least_direct_gap_eV": 2.0, "band_gap_with_spin_orbit_eV": 1.8, "least_direct_gap_with_spin_orbit_eV": 1.8}, "ground_state": {"method": "r²SCAN+rVV10", "program": "our DFT code", "energy_above_hull_meV_per_atom": 3, "band_gap_eV": 1.77, "band_gap_with_spin_orbit_eV": 1.59, "magnetic_order": "none"}, "repeats": [{"of": "relaxation and ground state", "report": ["VASP relaxed K₂Li₂ThTe₄ again in r²SCAN+rVV10, from our DFT code's structure but with its own starting spins, with VASP's own PAW files and energies of the elements. Our DFT code's values are in brackets.", "It has space group C2/m, with a = 16.558 Å (16.547 Å), b = 4.567 Å (4.558 Å), c = 8.343 Å (8.337 Å), β = 110.86° (110.82°), and no atom shifted by more than 0.004 Å within the cell.", "Formation energy: −1.374 eV per atom (−1.370).", "Volume: 32.76 Å³ per atom (32.65).", "Gap in HSE06: 1.97 eV (2.00).", "Gap in r²SCAN+rVV10: 1.77 eV (1.77).", "For the gap, VASP ran HSE06 on a coarse k-mesh. Its gap is corrected by the change in our DFT code's from that mesh to the ground state's, which is −0.01 eV."], "run_times": {"this_calculation": ["The learned potential PET-OMat, finite-difference Hessian to precondition DFT's relaxation (9 atoms): 9 s on 4 vCPUs (Intel Xeon).", "Our DFT code, HSE06 single point with band energies (9 atoms, 10 k-points, bands at 2 k-points): 13 s on 16 vCPUs (Intel Xeon)."]}}], "notes_on_the_results": {"notes": ["The valence bands are as high at a point near k = (0, 0.18, 0), to within 0.01 eV."]}, "run_times": {"this_property": ["Our DFT code, HSE06 single point with band energies, 2 runs (9 atoms): 9 s (16 k-points, bands at 1 k-point) and 29 s (36 k-points, bands at 4 k-points) on 16 vCPUs.", "Our DFT code, HSE06+SOC single point with band energies (9 atoms, 16 k-points, bands at 1 k-point): 60 s on 16 vCPUs (Intel Xeon).", "Together these used 26 vCPU-minutes."]}}